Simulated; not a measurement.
{"formula": "Cu2ZnSiTe2S2", "space_group": "C2", "property": "point defect", "of": {"defect": "S vacancy"}, "method": {"name": "DD-RSH-CAM supercell at one k-point, with the atoms held where r²SCAN left them after a search in PBEsol, and corrected for its size", "program": "VASP 6.6.1, with our DFT code for the band gap and the permittivities, and pydefect 0.10.1 for the correction", "known_error": "Seven anion vacancies' levels were 0.2 eV from measured ones on average."}, "notes": ["Charges from +2 to −2 were calculated, in a supercell of 48 atoms whose images lie 10.5 Å apart. There, at one mean-value k-point, away from Γ, VASP relaxed 15 defect structures with PBEsol, and then, with r²SCAN, the best at each charge that the defect held. A relaxation stops, often at its first step in the second functional, once it is predicted to gain under 4 meV more in the first or 8 meV in the second, and that gain is counted. One that runs out of steps may have up to 50 meV left. The size correction (after Kumagai and Oba) uses a static permittivity of 10.8 to 11.4 by axis.", "VASP then ran DD-RSH-CAM on four of the defect's structures and on the perfect cell, with the atoms held. Those are the states that were stable in r²SCAN or might become so, and the hybrid hasn't tested any other charge. The valence-band top is the perfect cell's highest level, moved by r²SCAN's step from its k-point to the true top, and the gap of 2.1 eV is DD-RSH-CAM's by our DFT code. These values leave out spin–orbit coupling, which narrows the ground state's gap by 0.07 eV. DD-RSH-CAM's share of exact exchange falls from 100% at short range to 11% at long range, which is the inverse of the crystal's electronic permittivity, and is half way between at 0.4 Å. In our tests DD-RSH-CAM gives Cu₂O its measured gap, but makes those of CuCl, CuBr and CuI 0.5 to 0.8 eV too wide.", "The remaining notes are on the crystal's structure and ground state.", "r²SCAN puts Cu's and Ag's filled d levels too high, so such a compound's gap is typically 0.6 to 1.1 eV too narrow, and can close."], "caution": "Some of these results are doubtful; see the notes after them.", "values": {"stable_charges": null, "transition_levels": null}, "structure": {"cell": {"a": 12.405, "b": 5.602, "c": 5.575, "beta": 115.35}, "sites": [["Cu", "4c", 0.2496, 0, 0.3062], ["Zn", "2a", 0, 0.4745, 0], ["Si", "2b", 0, 0.0402, 0.5], ["Te", "4c", 0.1335, 0.7689, 0.871], ["S", "4c", 0.1192, 0.245, 0.383]], "relaxed_in": "r²SCAN", "starting_structure": "a calculated one from the Open Quantum Materials Database"}, "ground_state": {"method": "r²SCAN", "program": "our DFT code", "energy_above_hull_meV_per_atom": 54, "magnetic_order": "none"}, "notes_on_the_results": {"notes": ["Its levels in DD-RSH-CAM aren't settled, since at a charge of +2 a carrier has a wide orbital, which in so small a cell gains up to 0.2 eV too much by exchange with itself.", "Counting from the valence-band top, the study from r²SCAN's energies, in HSE06's gap of 1.8 eV, has (0/−1) at 1.10 eV; (−1/−2) at 1.50 eV. That puts (0/−1) 0.68 eV and (−1/−2) 0.28 eV below HSE06's conduction-band bottom.", "These further numbers aren't settled. By DD-RSH-CAM's own states, at +2, 0, −1 and −2, (+2/0) lies 0.07 eV above the valence-band top, (0/−1) lies 0.77 eV below the conduction-band bottom and (−1/−2) lies 0.41 eV below the conduction-band bottom. The energy of so spread a hole depends on the cell. At its one k-point, the perfect crystal's highest filled level lies 0.14 eV below the valence-band top, and the hole gains up to 0.21 eV by exchange with itself."]}, "run_times": {"this_property": ["Our DFT code, r²SCAN DFPT permittivity and Born charges with their ground state (8 atoms, 128 k-points, further k-points of its own for the field's response): 73 s on 16 vCPUs (AMD EPYC).", "Our DFT code, RPA@r²SCAN dielectric matrix at one q-point with its ground state (8 atoms, 4 k-points, 730 empty bands, 150 eV screening cutoff): 12 s on 16 vCPUs (AMD EPYC).", "Our DFT code, DD-RSH-CAM single point (8 atoms, 100 k-points): 1.9 min on 16 vCPUs (AMD EPYC).", "Our DFT code, DD-RSH-CAM's screened stand-in single point with band energies (8 atoms, 100 k-points, bands at 3 k-points): 2.5 min on 16 vCPUs (AMD EPYC).", "Our DFT code, r²SCAN single point (8 atoms, 48 k-points): 9 s on 4 vCPUs (Intel Xeon 6975P-C).", "Our DFT code, HSE06 single point with band energies (8 atoms, 100 k-points, bands at 3 k-points): 2.0 min on 16 vCPUs (AMD EPYC).", "Our DFT code, r²SCAN single point with band energies (8 atoms, 135 k-points, bands at 4 k-points): 13 s on 4 vCPUs (AMD EPYC).", "Our DFT code, r²SCAN DFPT Γ-point phonons, permittivity and Born charges with their ground state (8 atoms, 128 k-points, further k-points of its own for the field's response): 2.9 min on 4 vCPUs (AMD EPYC 9R45).", "pydefect, finite-size charge corrections, 17 runs: 2 to 3 s each on 4 vCPUs, summing to 37 s.", "Its runs, timed or not, include those on the perfect crystal, and the semilocal search for the defect's structures."]}}